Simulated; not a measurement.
{"formula": "GaVSe3", "space_group": "P2_1/m", "property": "one free layer's structure and bands, and the energy to peel it off the crystal", "method": {"name": "r²SCAN+rVV10, with HSE06 for the gap that is marked so", "program": "dft", "known_error": "Layers with moments or a Hubbard U are all but untested against measurement, and in our tests of r²SCAN+rVV10 on others its exfoliation energies lay within the wide scatter of measurements for three crystals and 35% under the one measurement for a fourth, the gaps of 11 monolayers were on average a fifth narrower than tunnelling spectra give on a substrate (which itself narrows them), and the ionisation energies of three dichalcogenides were within 0.15 eV of the usual values on a substrate, so that with the narrow gaps their affinities came out 0.4 to 0.6 eV too large, while wide-gap BN's ionisation energy was 1.5 eV too small. Those tests were all without HSE06."}, "notes": ["The gap is called direct or indirect in the zone of the layer's magnetic cell.", "X lies along the layer's a, and Y along its b.", "The layer's values leave out spin–orbit coupling.", "The free layer keeps the order of spins that it has within the crystal, and no other was tried.", "The layer was relaxed with about 14 Å of vacuum between its images, keeping its symmetry, and wasn't tested for distortions or unstable vibrations. Its cell is converged to about 0.3% by its stress, with any steps made between relaxations in fixed cells.", "The space group and the ground state are the bulk crystal's, as are the sizes of the errors in the later notes, though their warnings about the method hold for the layer too.", "The remaining notes are on the crystal's structure and ground state.", "Without a U, the gap in r²SCAN+rVV10 of a compound with moments on an open d shell can be several times too narrow.", "r²SCAN+rVV10 can choose the wrong magnetic order, or give one to a crystal that really has none."], "caution": "Some of these results are doubtful; see the notes after them.", "values": {"exfoliation_energy_meV_per_Å2": 17.0, "exfoliation_energy_meV_per_atom": 40, "exfoliation_energy_from_a_better_stacking_meV_per_Å2": 17.3, "layer_band_gap_eV": 0.59, "layer_gap_is_direct": null, "layer_least_direct_gap_eV": 0.66, "layer_least_direct_gap_at": "Y", "layer_band_gap_hse06_eV": 1.51, "layer_ionisation_energy_eV": 5.7, "layer_electron_affinity_eV": 5.11, "layer_magnetic_order": "antiferromagnetic", "layer_thickness_between_outermost_nuclei_Å": 7.06, "layer_strain_when_freed_percent": {"least": -0.3, "greatest": -0.1}, "layer_spacing_in_the_crystal_Å": 9.82, "shortest_contact_between_layers_Å": 3.69}, "structure": {"free_layer": {"layer_group_in_its_standard_setting": "p2_1/m11", "cell": {"a": 3.744, "b": 12.493, "gamma": 90.0}, "columns": ["element", "x", "y", "height_Å", "moment_within_its_sphere_μB"], "atoms": [["Ga", 0.75, 0.0196, -2.672, 0.0], ["Ga", 0.75, 0.5196, -2.672, 0.0], ["Ga", 0.25, 0.4804, 2.672, 0.0], ["Ga", 0.25, 0.9804, 2.672, 0.0], ["V", 0.25, 0.248, -1.356, -1.85], ["V", 0.25, 0.748, -1.356, 1.85], ["V", 0.75, 0.252, 1.356, -1.85], ["V", 0.75, 0.752, 1.356, 1.85], ["Se", 0.25, 0.1156, -3.531, 0.03], ["Se", 0.25, 0.6156, -3.531, -0.03], ["Se", 0.75, 0.3333, -2.759, 0.05], ["Se", 0.75, 0.8333, -2.759, -0.05], ["Se", 0.75, 0.1224, -0.446, 0.11], ["Se", 0.75, 0.6224, -0.446, -0.11], ["Se", 0.25, 0.3776, 0.446, 0.11], ["Se", 0.25, 0.8776, 0.446, -0.11], ["Se", 0.25, 0.1667, 2.759, 0.05], ["Se", 0.25, 0.6667, 2.759, -0.05], ["Se", 0.75, 0.3844, 3.531, 0.03], ["Se", 0.75, 0.8844, 3.531, -0.03]], "relaxed_in": "r²SCAN+rVV10"}, "bulk_crystal": {"cell": {"a": 6.265, "b": 3.747, "c": 9.885, "beta": 96.38}, "sites": [["Ga", "2e", 0.0127, 0.25, 0.2729], ["V", "2e", 0.4714, 0.25, 0.863], ["Se", "2e", 0.1694, 0.25, 0.6437], ["Se", "2e", 0.3857, 0.25, 0.2811], ["Se", "2e", 0.7633, 0.25, 0.0454]], "relaxed_in": "r²SCAN+rVV10", "starting_structure": "a calculated one from the Alexandria database"}}, "ground_state": {"method": "r²SCAN+rVV10", "program": "dft", "energy_above_hull_meV_per_atom": 74, "magnetic_order": "antiferromagnetic"}, "notes_on_the_results": {"notes": ["By an estimate from runs of rigid layers, the crystal would gain 0.3 meV/Å² by sliding its layers to another stacking.", "The layer's gap comes out indirect, with its valence top at Y and its conduction bottom at Γ, but by under 0.1 eV, too little for the method to settle.", "In HSE06, by the DFT code, at the same positions and without spin–orbit coupling, the layer's gap is 1.51 eV. That is from a start with the d or f orbitals filled another way, which ends 10 meV per atom below the usual start, with no atom moved. The crystal's gap in HSE06 is 1.38 eV.", "The cell given is the layer's magnetic one, with 2 times the area of its chemical cell.", "The shortest contact between the crystal's layers is Ga–Se, which may be partly a chemical bond, unlike those in the van der Waals crystals of our tests.", "The remaining notes are on the crystal's structure and ground state.", "Another structure of this formula, one built by analogy with a form of GaCrSe₃, in space group Pnma, lies 42 meV per atom below the crystal."]}, "run_times": {"this_property": ["r²SCAN+rVV10 single point, 9 runs (20 atoms, spin-polarised): from 15 s (27 k-points, cell with vacuum) to 42 s (108 k-points) on 16 vCPUs, summing to 3.8 min.", "r²SCAN+rVV10 relaxation in a fixed cell, 4 runs (20 atoms, 27 k-points, spin-polarised, cell with vacuum): from 20 s (4 steps) to 29 s (6 steps) on 16 vCPUs (AMD EPYC), summing to 95 s.", "r²SCAN+rVV10 single point with band energies, 3 runs (20 atoms, 27 k-points, spin-polarised, cell with vacuum): from 24 s (bands at 10 k-points) to 70 s (bands at 56 k-points) on 16 vCPUs (AMD EPYC), summing to 2.4 min.", "HSE06 single point with band energies, 2 runs (20 atoms, 6 k-points, bands at 6 k-points, spin-polarised, cell with vacuum): 1.8 to 1.9 min each on 32 vCPUs.", "HSE06 single point with band energies, 2 runs (20 atoms, 18 k-points, bands at 6 k-points, spin-polarised): 91 s to 1.8 min each on 16 vCPUs (AMD EPYC).", "PBEsol+U single point, 10 runs (20 atoms, spin-polarised): from 17 s to 51 s (both of those: 4 k-points, cell with vacuum) on 4 vCPUs, summing to 5.1 min.", "PBEsol+U search for the lowest filling of the orbitals, 2 runs (20 atoms, spin-polarised, light settings): 11 min (6 k-points) and 15 min (4 k-points, cell with vacuum) on 4 vCPUs (Intel Xeon).", "Together these used 7.0 vCPU-hours."]}}